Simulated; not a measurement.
{"formula": "HfNiRhCu", "space_group": "Pmmm", "property": "electric field gradients and quadrupole couplings", "method": {"name": "r²SCAN", "program": "our DFT code", "known_error": "In our tests on 74 crystals, 83 quadrupole couplings of various elements lay typically 10% from the measured ones, and within 25% four times in five, though small ones can be far off."}, "notes": ["The gradients are for atoms at rest. Vzz is the tensor's principal value of largest size. A coupling is the size of eQVzz/h, for the isotope's tabulated quadrupole moment Q (Stone, IAEA, INDC(NDS)-0833, 2021).", "Spin–orbit coupling is left out, which can move the gradients at and beside Hf. In our tests it moved some heavy elements' by next to nothing, and Bi's in Bi₂Se₃ by over half.", "The gradient at Ni is less sure than the known error says. In our repeats of gradients over 0.3 × 10²¹ V/m² that passed our other checks, our DFT code's and VASP's sizes differed by over a quarter at 17 of 48 sites of Ni and 12 of 44 of Ir, against 4% of all others."], "caution": "Some of these results are doubtful; see the notes after them.", "structure": {"cell": {"a": 3.6, "b": 3.882, "c": 3.951}, "sites": [["Hf", "1a", 0, 0, 0], ["Ni", "1d", 0.5, 0, 0.5], ["Rh", "1f", 0.5, 0.5, 0], ["Cu", "1g", 0, 0.5, 0.5]], "relaxed_in": "r²SCAN", "starting_structure": "a calculated one from the Alexandria database"}, "values": {"sites": {"Hf": {"Vzz_1e21_V_per_m2": 2.91, "asymmetry": 0.02, "isotope": "177Hf", "quadrupole_coupling_size_MHz": 237, "highest_NQR_line_MHz": 50.8}, "Ni": {"Vzz_1e21_V_per_m2": 3.84, "asymmetry": 0.98, "isotope": "61Ni", "quadrupole_coupling_size_MHz": 15.0, "highest_NQR_line_MHz": 8.63}, "Rh": {"Vzz_1e21_V_per_m2": -11.1, "asymmetry": 0.12}, "Cu": {"Vzz_1e21_V_per_m2": 2.94, "asymmetry": 0.88, "Vzz_axis": "along b", "isotope": "63Cu", "quadrupole_coupling_size_MHz": 15.6, "highest_NQR_line_MHz": 8.76}}}, "ground_state": {"method": "r²SCAN", "program": "our DFT code", "energy_above_hull_meV_per_atom": 8, "magnetic_order": "none"}, "notes_on_the_results": {"notes": ["By Löwdin's projections, Cu's d orbitals hold 9.67 electrons, and dxy + dx²−y² − (dxz + dyz)/2 − dz² is +0.02, with z along the axis of Vzz. These counts move charge from anions to cations, so they compare only between sites with like neighbours, and to about 0.03 electron. A positive imbalance makes Vzz more positive, but uneven p orbitals, which aren't counted, often outweigh it.", "At Hf, Ni and Rh, a coarser mesh of k-points may change the gradient by up to a quarter, or by 0.04 × 10²¹ V/m² where it is small.", "Where the asymmetry is near 1, Vzz's sign and axis say little."]}, "run_times": {"this_property": ["Our DFT code, r²SCAN single point with electric field gradients, 2 runs (4 atoms): 21 s (7,140 k-points) and 50 s (17,600 k-points) on 16 vCPUs (AMD EPYC).", "Our DFT code, r²SCAN single point (4 atoms, 3,744 k-points): 50 s on 4 vCPUs (AMD EPYC).", "Together these used 22 vCPU-minutes."]}}